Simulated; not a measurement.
{"formula": "SrMgAu4Al2", "space_group": "R-3m", "property": "Bader charges", "method": {"name": "r²SCAN, with Bader's analysis of the density", "program": "our DFT code", "known_error": "In our tests on over 100 crystals, our DFT code's and VASP's mean charges of an element differed by 0.01 e in the median, and by about 0.3 e at most, in perchlorates, where our DFT code's match a calculation with all the electrons."}, "notes": ["Sites are numbered by element in the order of the structure's list, and are given only where an element's atoms differ by 0.05 e or more.", "A Bader charge is not an oxidation state: in a salt it's usually smaller, and in an alloy it also counts how the atoms share the space.", "Our own script averages the atoms' charges, and gives any maximum of the density on a bond between two like atoms of a non-metal or metalloid to those atoms.", "Electrons between the atoms, as in an electride, count as an atom's unless the density has a maximum there.", "The values leave out spin–orbit coupling."], "structure": {"cell": {"a": 4.453, "c": 28.079}, "sites": [["Sr", "3a", 0, 0, 0], ["Mg", "3b", 0, 0, 0.5], ["Au", "6c", 0, 0, 0.134], ["Au", "6c", 0, 0, 0.4044], ["Al", "6c", 0, 0, 0.237]], "relaxed_in": "r²SCAN", "starting_structure": "a calculated one from the Alexandria database"}, "values": {"mean_charges_e": {"Sr": 1.44, "Mg": 1.63, "Au": -1.55, "Al": 1.57}, "charges_of_unlike_sites_e": {"Au1": -1.4, "Au2": -1.71}, "mean_basin_volumes_Å3": {"Sr": 19.4, "Mg": 5.1, "Au": 29.0, "Al": 10.0}}, "ground_state": {"method": "r²SCAN", "program": "our DFT code", "energy_above_hull_meV_per_atom": 106, "magnetic_order": "none"}, "run_times": {"this_property": ["Our DFT code, r²SCAN single point with Bader charges (8 atoms, 722 k-points): 15 s on 4 vCPUs (AMD EPYC)."]}}